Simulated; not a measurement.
{"title": "CH₂F₂ breaking its C–F bond, on bare anatase TiO₂(101)", "sort": "an etchant's dissociation", "process": "chemical etching, by neutral molecules or atoms in a vacuum, with no ions, light or solvent", "equation": "the surface + CH₂F₂(g) → CH₂F (on 1 O and 1 Ti) + F (on 1 Ti)", "notation": "A star marks an atom that is bound to the rest of the solid, a dot a dangling bond, and (g) one molecule or atom in the gas.", "surface": "bare anatase TiO₂(101).", "molecules": ["CH₂F₂, difluoromethane"], "series": [{"series": "A molecule breaks one of its bonds on a bare surface (the surface: bare anatase TiO₂(101))", "what_changes": "the etchant", "here": "CH₂F₂"}, {"series": "A molecule breaks one of its bonds on a bare surface (the etchant: CH₂F₂)", "what_changes": "the surface and its site", "here": "bare anatase TiO₂(101)"}], "method": {"slab": "The slab was cut from the bulk crystal, with 4 corrugated layers, of which the lowest is held. Its back is bare and relaxed. For this record DFT relaxed all but the 36 held atoms of the slab's 144 (Ti₄₈O₉₆), in a periodic cell of 11.33 by 10.25 Å at 90° (1.16 nm²) that is 30 Å high. The cell's sides and the held atoms' places were set beforehand, with our DFT code, another plane-wave PAW code.", "dft": "Plane-wave PAW DFT in VASP 6.6.1, with a cutoff of 500 eV, the Γ point alone, Gaussian smearing of 0.01 eV and a dipole correction. Each gas is one molecule in a box, at the same cutoff. The PAW datasets are VASP's C_GW_new, F_GW_new, H_GW, O_GW_new and Ti_sv_GW, whose projectors are applied in real space on slabs. Structures were converged on r²SCAN+rVV10's own forces, to 0.03 eV/Å unless a doubt says otherwise, by our optimiser, in which a learned potential only chooses the next point. Each energy is then a single point from a fresh start, with its total moment held at a whole number. Where a closed shell on a slab had orbitals that polarise easily, or a narrow gap, a start with opposed moments was tried too, and a triplet if that won, if the gap was narrow or, in r²SCAN+rVV10, if one atom had filled and empty levels close together. A molecule with a small gap was tried at other total moments. Other methods began from r²SCAN+rVV10's moments, and on a slab kept an open shell's total. The lowest state is given, and that search can miss a lower one. The values in HSE06-D3(BJ), rev-vdW-DF2 and RPBE are such single points on r²SCAN+rVV10's structures, and not those methods' own minima or saddles. RPBE has no dispersion term, so can put a state that dispersion binds, as it does a large adsorbed molecule, far too high. Short launches in RPBE start each run, seed its spins, and print the charges of r²SCAN+rVV10's orbitals, which they then hold still. Their energies and forces, of which VASP can warn, aren't used. HSE06's exact exchange is on VASP's coarser grid (PRECFOCK = Fast), which by an estimate puts about 1% of such cases off by 0.02 to 0.05 eV, or over 10% of a small value.", "search": "Paths were searched with the potential PET-MAD (PET-MAD-S 1.6, learned from r²SCAN without spin), with D3(BJ) added. From 2 choices of reacting atoms it relaxed 112 poses with the bonds half made, tried to climb from 16 of them to saddles, and drove the bonds from 10 other starts, and found 10 paths, repeats included. 2 of the lowest paths were then tried in DFT. The record gives one that runs downhill from the gas if there is one, and otherwise the lowest, preferring those without side reactions. Each saddle has a negative curvature in DFT, and was followed down on both sides. A lower path, or another reaction altogether, may exist. Any barrier between the gas and the path's start wasn't searched for in DFT. Beside those counts, a second search from 40 new starts, with another learned potential, offered DFT no further path. The lowest product was sought from poses of the whole gas, and then by 213 relaxations in another learned potential, with the fragments set down at random sites or as in like cases' products. DFT relaxed 4 of the forms that those searches gave. The times that are listed leave out those searches' runs on the potentials.", "zero_point_terms": "They are harmonic, from the vibrations of 14 atoms at and around the reacting bonds, with all the others held. DFT's are from central differences of 0.03 Å, which soften the turning of an X–H, so that a free H₂'s or HF's reads up to about 200i cm⁻¹. "}, "known_errors": ["This sort of step hasn't been checked against measurements. Where 17 saddles from the same search were set against experiments, mostly for small molecules on silicon and metals, r²SCAN+rVV10's energy from the gas was off by 0.38 eV on average (70% of their mean size), and too low in 16. These checks, and any counts of repeated searches, are from calculations in our DFT code, another code. The quickest 26 of 28 steps that were searched afresh in both codes had the same sort of outcome, though in one a search found only a part of the path. Their r²SCAN+rVV10 barriers and other energies differed by a mean 0.018 eV (under 2%), and by at most 0.05 eV but for two reaction energies (0.13 and 0.28 eV), whose searches probably found different products. The other 2 weren't compared.", "In a random 44 steps with a whole barrier, a harder search from another seed moved that by a mean 0.04 eV (3%), and lowered no highest saddle by over 0.05 eV, but in two it found only a barrier 0.3 or 0.5 eV (5 or 48%) higher. Of eight with a partial or stray path, it lowered one by 1.05 eV (75% of those barriers' mean). Of 11 with no barrier, it gave a saddle in one. ", "Energies are electronic ones, extrapolated to no smearing, with no zero-point, thermal or entropy terms and no spin–orbit coupling. They hold for this slab and coverage, and the slab's size wasn't varied for this case.", "The usual search tries only some starts, at nearby pairs of sites, so for a dissociation it can miss a much easier route, such as an attack from another side or by a farther atom."], "reacting_bonds": {"mechanism_searched": "One C–F bond parts. The halves were drawn towards open atoms of the surface, but are free to end anywhere, or to part further.", "site_and_mechanism": "with F drawn to Ti and C to O", "bonds_to_break": ["F148–C145"], "pairs_that_the_search_drew_together": ["Ti133–F148", "O141–C145"]}, "outcome": "One saddle was found on the path. The lowest product found with no other bond of the gas parted is CH₂F (on 1 O) + F (on 1 Ti).", "values": [{"quantity": "barrier", "definition": "The energy of the saddle less that of the path's start.", "eV": {"r²SCAN+rVV10": 1.29, "HSE06-D3(BJ)": 1.5, "rev-vdW-DF2": 1.24, "RPBE": 1.49}, "agreement": "The slab's 3 methods with dispersion span 0.26 eV, or 20% of r²SCAN+rVV10's value.", "zero_point_term_to_add_eV": {"r²SCAN+rVV10": -0.04}}, {"quantity": "saddle's energy from the gas", "definition": "The energy of the saddle less that of the reactants apart. It's negative where the saddle lies below the gas's level.", "eV": {"r²SCAN+rVV10": 0.7, "HSE06-D3(BJ)": 0.99, "rev-vdW-DF2": 0.78, "RPBE": 1.54}, "agreement": "The slab's 3 methods with dispersion agree on the sign, and span 0.29 eV, or 41% of r²SCAN+rVV10's value. RPBE, without dispersion, has the same sign as r²SCAN+rVV10.", "zero_point_term_to_add_eV": {"r²SCAN+rVV10": -0.01}}, {"quantity": "reverse barrier", "definition": "The energy of the saddle less that of the path's end.", "eV": {"r²SCAN+rVV10": 2.09, "HSE06-D3(BJ)": 2.21, "rev-vdW-DF2": 1.96, "RPBE": 2.01}, "agreement": "The slab's 3 methods with dispersion span 0.25 eV, or 12% of r²SCAN+rVV10's value.", "zero_point_term_to_add_eV": {"r²SCAN+rVV10": -0.04}}, {"quantity": "largest rise", "definition": "Each method's own largest rise from one state to a later one, between the reactants and the products, among the states that it calculated. In r²SCAN+rVV10 it's from the path's start to the saddle.", "eV": {"r²SCAN+rVV10": 1.29, "HSE06-D3(BJ)": 1.5, "rev-vdW-DF2": 1.24, "RPBE": 1.54}, "agreement": "The slab's 3 methods with dispersion span 0.26 eV, or 20% of r²SCAN+rVV10's value.", "zero_point_term_to_add_eV": {"r²SCAN+rVV10": -0.04}}, {"quantity": "adsorption energy", "definition": "The energy of the path's start less that of the reactants apart. It's negative where the gas binds, before it reacts. Only places near the reacting sites were searched.", "eV": {"r²SCAN+rVV10": -0.59, "HSE06-D3(BJ)": -0.51, "rev-vdW-DF2": -0.46, "RPBE": 0.05}, "agreement": "The slab's 3 methods with dispersion agree on the sign, and span 0.13 eV, or 22% of r²SCAN+rVV10's value. RPBE, without dispersion, has the opposite sign to r²SCAN+rVV10.", "zero_point_term_to_add_eV": {"r²SCAN+rVV10": 0.02}}, {"quantity": "reaction energy", "definition": "The energy of the path's end less that of the reactants apart. It's negative where the step releases energy. The product is the minimum in which this path ends, and may not be the lowest.", "eV": {"r²SCAN+rVV10": -1.39, "HSE06-D3(BJ)": -1.22, "rev-vdW-DF2": -1.18, "RPBE": -0.47}, "agreement": "The slab's 3 methods with dispersion agree on the sign, and span 0.21 eV, or 15% of r²SCAN+rVV10's value. RPBE, without dispersion, has the same sign as r²SCAN+rVV10.", "zero_point_term_to_add_eV": {"r²SCAN+rVV10": 0.02}}, {"quantity": "reaction energy to the lowest product found", "definition": "The energy of the same bond's splitting, to the lowest product of a separate search over sites and conformers, which a learned potential proposed and DFT relaxed. No path to that product was calculated. This case's series take this value. In it C145 is bonded to H147, H146, O139 and F149; F148 is bonded to Ti133.", "eV": {"r²SCAN+rVV10": -1.48, "HSE06-D3(BJ)": -1.34, "rev-vdW-DF2": -1.27, "RPBE": -0.56}, "agreement": "The slab's 3 methods with dispersion agree on the sign, and span 0.21 eV, or 14% of r²SCAN+rVV10's value. RPBE, without dispersion, has the same sign as r²SCAN+rVV10."}], "rate_constants": {"about": "log₁₀ of rates in s⁻¹ over one saddle at one site, by harmonic transition-state theory. Each takes its method's energies, and r²SCAN+rVV10's quantum vibrations of the atoms that the zero-point terms cover, with those under 50 cm⁻¹ raised to that. The spread is that of the methods with dispersion. It isn't the whole error, since tunnelling, other paths, anharmonic motion and the other atoms' entropy are left out. None is given where a barrier is too low for the theory, or from a molecule that the method binds by under 3kT. They haven't been checked against measurements, and aren't rates of growth or etching.", "tables": [{"of": "From the gas over the saddle. It's for a free site and an ideal gas at 1 Torr, and holds while adsorbed molecules mostly desorb again. None is given where they would mostly fill the site.", "rates": [{"celsius": 25, "log10_per_second": {"r²SCAN+rVV10": -11.0, "HSE06-D3(BJ)": -15.9, "rev-vdW-DF2": -12.3, "RPBE": -25.1}, "spread_in_decades": 4.9}, {"celsius": 250, "log10_per_second": {"r²SCAN+rVV10": -5.6, "HSE06-D3(BJ)": -8.4, "rev-vdW-DF2": -6.4, "RPBE": -13.7}, "spread_in_decades": 2.8}, {"celsius": 600, "log10_per_second": {"r²SCAN+rVV10": -2.6, "HSE06-D3(BJ)": -4.2, "rev-vdW-DF2": -3.0, "RPBE": -7.4}, "spread_in_decades": 1.6}]}, {"of": "From the path's start over the saddle. The molecule can desorb instead, so this doesn't rank gases by how readily they react.", "rates": [{"celsius": 25, "log10_per_second": {"r²SCAN+rVV10": -9.6, "HSE06-D3(BJ)": -13.2, "rev-vdW-DF2": -8.7, "RPBE": null}, "spread_in_decades": 4.5}, {"celsius": 250, "log10_per_second": {"r²SCAN+rVV10": -0.4, "HSE06-D3(BJ)": -2.5, "rev-vdW-DF2": 0.1, "RPBE": null}, "spread_in_decades": 2.6}, {"celsius": 600, "log10_per_second": {"r²SCAN+rVV10": 4.5, "HSE06-D3(BJ)": 3.3, "rev-vdW-DF2": 4.8, "RPBE": null}, "spread_in_decades": 1.5}]}, {"of": "Backwards from the path's end over the saddle.", "rates": [{"celsius": 25, "log10_per_second": {"r²SCAN+rVV10": -22.3, "HSE06-D3(BJ)": -24.3, "rev-vdW-DF2": -20.0, "RPBE": -20.9}, "spread_in_decades": 4.3}, {"celsius": 250, "log10_per_second": {"r²SCAN+rVV10": -7.2, "HSE06-D3(BJ)": -8.4, "rev-vdW-DF2": -5.9, "RPBE": -6.4}, "spread_in_decades": 2.5}, {"celsius": 600, "log10_per_second": {"r²SCAN+rVV10": 0.8, "HSE06-D3(BJ)": 0.1, "rev-vdW-DF2": 1.6, "RPBE": 1.3}, "spread_in_decades": 1.5}]}]}, "states": {"about": "All of these are r²SCAN+rVV10's, unless a key names another method. An atom's number is its place in the cell, and a bonded neighbour is any atom within about 1.3 times the sum of the covalent radii, which at a saddle can be a mere contact. Energies count from the surface before the step, with any arriving gas far away. An imaginary wavenumber is from DFT's curvature along a direction that the optimiser's model gave, so its size is roughly a lower limit. Stiff vibrations are the harmonic ones above 1300 cm⁻¹, of the atoms around the reacting bonds alone. A slab's gap and edges are those of the whole thin slab at its k-points, surface states and underside included, so they aren't the material's own. Where a molecule has no bound empty level, its LUMO is a state of its box. The dipole is the whole cell's, and is positive where its positive end is on top. Bader's charges are from VASP's smooth valence density, in basins that critic2 found, and in tests lay up to 0.23 e from those of our DFT code (about 6% of Si's, and 10% of H's). ", "in_order": [{"state": "the surface before the step", "is": "a minimum", "bonded_neighbours_Å": {"Ti133": "O109 1.77, O139 1.82, O128 1.97, O127 1.97, O123 2.03", "O141": "Ti135 1.82, Ti117 1.84"}, "bader_charges_e": {"Ti133": 2.27, "O141": -1.03}, "gap_eV": {"r²SCAN+rVV10": 2.89, "HSE06-D3(BJ)": 4.04}, "band_edges_from_the_vacuum_eV": {"r²SCAN+rVV10": {"highest_filled": -7.85, "lowest_empty": -4.97}, "HSE06-D3(BJ)": {"highest_filled": -8.58, "lowest_empty": -4.54}}, "dipole_e_Å": 0.0}, {"state": "the arriving gas", "is": "a molecule of CH₂F₂", "lengths_Å": {"F148–C145": 1.36}, "stiff_vibrations_per_cm": [1437, 1518, 3028, 3103], "bonded_neighbours_Å": {"C145": "H146 1.09, H147 1.09, F148 1.36, F149 1.36", "F148": "C145 1.36"}, "bader_charges_e": {"C145": 1.16, "F148": -0.67}, "homo_lumo_gap_eV": {"r²SCAN+rVV10": 8.4, "HSE06-D3(BJ)": 9.16}}, {"state": "the path's start", "is": "a minimum", "energy_eV": -0.59, "lengths_Å": {"F148–C145": 1.41, "Ti133–F148": 2.31, "O141–C145": 3.03}, "stiff_vibrations_per_cm": [1441, 1496, 3069, 3171], "bonded_neighbours_Å": {"Ti133": "O109 1.81, O139 1.82, O127 1.97, O128 1.98, O123 2.05, F148 2.31", "O141": "Ti135 1.83, Ti117 1.85", "C145": "H146 1.09, H147 1.09, F149 1.34, F148 1.41", "F148": "C145 1.41, Ti133 2.31"}, "bader_charges_e": {"Ti133": 2.31, "O141": -1.06, "C145": 1.05, "F148": -0.68, "sum over the atoms from the gas": 0.01}, "gap_eV": {"r²SCAN+rVV10": 2.88, "HSE06-D3(BJ)": 4.02}, "dipole_e_Å": 0.03}, {"state": "the saddle", "is": "a saddle", "energy_eV": 0.7, "lengths_Å": {"F148–C145": 2.0, "Ti133–F148": 1.94, "O141–C145": 2.13}, "imaginary_wavenumber_per_cm": 364, "stiff_vibrations_per_cm": [1473, 3148, 3368], "bonded_neighbours_Å": {"Ti133": "O139 1.81, O109 1.95, O127 1.97, O128 2.01, O123 2.12, F148 1.94", "O141": "Ti135 1.84, Ti117 1.96", "C145": "H146 1.07, H147 1.08, F149 1.29", "F148": "Ti133 1.94"}, "bader_charges_e": {"Ti133": 2.36, "O141": -1.07, "C145": 0.83, "F148": -0.66, "sum over the atoms from the gas": -0.01}, "gap_eV": {"r²SCAN+rVV10": 2.88, "HSE06-D3(BJ)": 4.02}, "dipole_e_Å": 0.14}, {"state": "the path's end", "is": "a minimum", "energy_eV": -1.39, "lengths_Å": {"F148–C145": 3.15, "Ti133–F148": 1.79, "O141–C145": 1.36}, "stiff_vibrations_per_cm": [1387, 1509, 3041, 3123], "bonded_neighbours_Å": {"Ti133": "F148 1.79, O139 1.82, O127 1.96, O128 2.02, O109 2.09, O123 2.12", "O141": "C145 1.36, Ti135 2.03, Ti117 2.04", "C145": "H146 1.09, H147 1.09, O141 1.36, F149 1.44", "F148": "Ti133 1.79"}, "bader_charges_e": {"Ti133": 2.37, "O141": -1.25, "C145": 1.03, "F148": -0.64, "sum over the atoms from the gas": -0.02}, "gap_eV": {"r²SCAN+rVV10": 2.88, "HSE06-D3(BJ)": 4.03}, "dipole_e_Å": 0.05, "other_bonds_since_the_reactants": "Ti135–F149 formed"}]}, "structures": {"about": "Positions in Å of the reacting groups and the atoms that hold them, with the vacuum along +z. The minima and saddles are r²SCAN+rVV10's. The slab is periodic in its plane, so two bonded atoms may be printed a cell apart.", "the path's start": "O109 1.90 1.97 16.48; Ti117 3.78 -1.30 17.36; O123 1.89 -0.92 17.40; O127 -0.02 0.54 18.12; O128 3.79 0.52 18.14; Ti133 1.89 1.03 18.02; Ti135 3.77 -4.09 17.92; O139 1.89 2.67 18.83; O141 3.77 -2.48 18.79; C145 2.14 -0.97 20.85; H146 3.22 -1.05 20.88; H147 1.63 -1.76 20.29; F148 1.84 0.25 20.19; F149 1.63 -0.85 22.09", "the saddle": "O109 1.90 2.00 16.54; Ti117 3.77 -1.26 17.28; O123 1.90 -0.89 17.41; O127 -0.04 0.57 18.07; O128 3.80 0.52 18.18; Ti133 1.87 1.05 18.24; Ti135 3.78 -4.09 17.90; O139 1.89 2.75 18.88; O141 3.79 -2.49 18.80; C145 2.68 -1.38 20.24; H146 3.51 -0.73 20.06; H147 1.88 -1.71 19.58; F148 1.74 0.38 20.05; F149 2.62 -1.88 21.42", "the path's end": "O109 1.87 2.02 16.53; Ti117 3.72 -1.14 17.20; O123 1.88 -0.86 17.34; O127 -0.04 0.56 18.14; O128 3.81 0.58 18.05; Ti133 1.86 1.00 18.35; Ti135 3.76 -4.17 17.90; O139 1.88 2.73 18.89; O141 3.76 -2.37 18.83; C145 3.41 -2.60 20.12; H146 4.10 -2.14 20.84; H147 2.36 -2.38 20.33; F148 1.97 0.20 19.95; F149 3.58 -4.02 20.25"}, "run_times": ["search for the step's paths with the learned potential PET-MAD and D3(BJ) (149 atoms): 2,475 s on 16 vCPUs (AMD EPYC).", "starts for a second search with the learned potential PET-MAD and D3(BJ) (149 atoms): 551 s on 8 vCPUs (AMD EPYC).", "searches for saddles and their ends with a learned potential, and not DFT (149 atoms): 40 s on one shared H100.", "r²SCAN+rVV10 relaxation in VASP, with the learned potential PET-MAD choosing the steps, 7 runs (144 to 149 atoms): 643 to 1,815 s each on 32 vCPUs (AMD EPYC, Intel Xeon).", "r²SCAN+rVV10 single point in VASP, after a rough start in RPBE, 10 runs (144 to 149 atoms): 359 to 641 s each on 32 vCPUs (AMD EPYC, Intel Xeon).", "r²SCAN+rVV10 relaxation of a molecule in VASP, with the learned potential PET-MAD choosing the steps (5 atoms): 182 s on 8 vCPUs (AMD EPYC).", "r²SCAN+rVV10 single point of a molecule in VASP, after a rough start in RPBE (5 atoms): 83 s on 8 vCPUs (Intel Xeon).", "r²SCAN+rVV10 search for saddles and their ends in VASP, with the learned potential PET-MAD choosing the steps (149 atoms): 10,079 s on 32 vCPUs (AMD EPYC).", "rev-vdW-DF2 single point in VASP, after a rough start in RPBE, 5 runs (144 to 149 atoms): 403 to 701 s each on 16 vCPUs (AMD EPYC).", "RPBE single point in VASP, after a rough start in RPBE, 5 runs (144 to 149 atoms): 357 to 621 s each on 16 vCPUs (AMD EPYC, Intel Xeon).", "HSE06-D3(BJ) single point in VASP, after a rough start in RPBE, 5 runs (144 to 149 atoms): 1,980 to 4,261 s each on 32 vCPUs (AMD EPYC, Intel Xeon).", "rev-vdW-DF2 single point of a molecule in VASP, after a rough start in RPBE (5 atoms): 37 s on 8 vCPUs (AMD EPYC).", "RPBE single point of a molecule in VASP, after a rough start in RPBE (5 atoms): 20 s on 8 vCPUs (AMD EPYC).", "HSE06-D3(BJ) single point of a molecule in VASP, after a rough start in RPBE (5 atoms): 31 s on 8 vCPUs (AMD EPYC).", "r²SCAN+rVV10 force constants by finite differences in VASP, 4 runs (144 to 149 atoms): 7,178 to 16,347 s each on 32 vCPUs (AMD EPYC).", "r²SCAN+rVV10 force constants by finite differences in VASP (5 atoms): 788 s on 8 vCPUs (AMD EPYC)."]}